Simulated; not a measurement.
{"formula": "TaCuSi", "space_group": "Pnma", "property": "Bader charges", "method": {"name": "r²SCAN, with Bader's analysis of the density", "program": "our DFT code", "known_error": "In our tests on over 100 crystals, our DFT code's and VASP's mean charges of an element differed by 0.01 e in the median, and by about 0.3 e at most, in perchlorates, where our DFT code's match a calculation with all the electrons."}, "notes": ["A Bader charge is not an oxidation state: in a salt it's usually smaller, and in an alloy it also counts how the atoms share the space.", "Our own script averages the atoms' charges, and gives any maximum of the density on a bond between two like atoms of a non-metal or metalloid to those atoms.", "Electrons between the atoms, as in an electride, count as an atom's unless the density has a maximum there.", "The values leave out spin–orbit coupling."], "structure": {"cell": {"a": 6.237, "b": 3.677, "c": 7.202}, "sites": [["Ta", "4c", 0.0153, 0.25, 0.1689], ["Cu", "4c", 0.1575, 0.25, 0.5726], ["Si", "4c", 0.2822, 0.25, 0.8808]], "relaxed_in": "r²SCAN", "starting_structure": "a calculated one from the Open Quantum Materials Database"}, "values": {"mean_charges_e": {"Ta": 1.1, "Cu": -0.44, "Si": -0.66}, "mean_basin_volumes_Å3": {"Ta": 14.4, "Cu": 12.2, "Si": 14.7}}, "ground_state": {"method": "r²SCAN", "program": "our DFT code", "energy_above_hull_meV_per_atom": 15, "magnetic_order": "none"}, "run_times": {"this_property": ["Our DFT code, r²SCAN single point with Bader charges (12 atoms, 540 k-points): 68 s on 4 vCPUs (AMD EPYC)."]}}